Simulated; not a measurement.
{"formula": "Rb2Ti4H3F21", "space_group": "P-1", "property": "band gap under pressure", "method": {"name": "r²SCAN, from cells of slightly less and more volume with the shape and atoms relaxed, at 0 K", "program": "dft", "known_error": "In our tests of r²SCAN on nine mostly stiff crystals without moments, the gap's dE/d ln V was on average 1.0 eV from the measured one and its dE/dP 7 meV per GPa, though a soft crystal's error per GPa can be many times that."}, "notes": ["The remaining notes are on the crystal's structure and ground state.", "The gap of a halide in r²SCAN is typically 25 to 35% too narrow, by our tests."], "caution": "Some of these results are doubtful; see the notes after them.", "values": {"gap_slope_with_pressure_meV_per_GPa": -77.0, "gap_slope_with_log_volume_eV": 0.85, "least_direct_gap_slope_with_log_volume_eV": 0.81, "hydrostatic_bulk_modulus_GPa": 11.1}, "structure": {"cell": {"a": 10.182, "b": 10.404, "c": 10.501, "alpha": 89.9, "beta": 66.77, "gamma": 63.43}, "sites": [["Rb", "2i", 0.085, 0.1617, 0.358], ["Rb", "2i", 0.3248, 0.0817, 0.8944], ["Ti", "2i", 0.2006, 0.4015, 0.6067], ["Ti", "2i", 0.2163, 0.692, 0.8356], ["Ti", "2i", 0.3203, 0.5767, 0.2779], ["Ti", "2i", 0.3385, 0.8626, 0.5092], ["H", "2i", 0.1422, 0.4734, 1.0252], ["H", "2i", 0.3474, 0.8146, 0.1142], ["H", "2i", 0.3474, 0.2674, 0.1606], ["F", "2i", -0.0026, 0.5337, 0.6424], ["F", "2i", 0.0075, 0.8218, 0.8767], ["F", "2i", 0.1067, 0.6907, 0.3386], ["F", "2i", 0.1224, 0.979, 0.5651], ["F", "2i", 0.1643, 0.3073, 0.7462], ["F", "2i", 0.1695, 0.6145, 0.9903], ["F", "2i", 0.1411, 0.384, 0.0376], ["F", "2i", 0.2003, 0.5469, 0.7303], ["F", "2i", 0.2385, 0.2704, 0.4702], ["F", "2i", 0.2625, 0.8177, 0.8982], ["F", "2i", 0.2769, 0.507, 0.4545], ["F", "2i", 0.2822, 0.7444, 0.6475], ["F", "2i", 0.33, 0.9126, 0.1205], ["F", "2i", 0.3415, 0.4174, 0.1849], ["F", "2i", 0.3238, 0.7292, 0.3835], ["F", "2i", 0.3593, 0.9592, 0.6325], ["F", "2i", 0.3609, 0.1712, 0.1452], ["F", "2i", 0.3805, 0.6528, 0.1224], ["F", "2i", 0.4003, 0.9436, 0.3621], ["F", "2i", 0.4387, 0.297, 0.558], ["F", "2i", 0.4474, 0.5395, 0.7594]], "relaxed_in": "r²SCAN", "starting_structure": "a calculated one from the Materials Project"}, "ground_state": {"method": "r²SCAN", "program": "dft", "energy_above_hull_meV_per_atom": 0, "band_gap_eV": 5.21, "magnetic_order": "none"}, "notes_on_the_results": {"notes": ["With 2% less and more volume (steps of 0.02 in ln V), and the shape and atoms relaxed, the pressure changes by +0.26 and −0.18 GPa, which is a bulk modulus of 11.1 GPa. Each 1% of volume changes a by 0.48%, b by 0.03% and c by 0.32%, and the angles too.", "The r²SCAN gap changes by −16 meV when squeezed and by +18 meV when stretched, so dE/d ln V is 0.85 eV and dE/dP is −77.0 meV per GPa.", "The least direct gap changes by −16 meV when squeezed and by +17 meV when stretched, so its dE/d ln V is 0.81 eV and its dE/dP is −73.6 meV per GPa.", "A slope of under 1 eV in the volume is within the method's error, so even its sign is unsure.", "The remaining notes are on the crystal's structure and ground state.", "The crystal's relaxation moved far from the starting structure."]}, "run_times": {"this_property": ["r²SCAN relaxation in a fixed cell, 11 runs (60 atoms, 48 k-points): from 70 s (4 steps) to 3.8 min (7 steps) on 16 vCPUs, summing to 30 min.", "r²SCAN single point with band energies, 3 runs (60 atoms, 12 k-points, bands at 71 k-points): 57 to 64 s each on 16 vCPUs (Intel Xeon), summing to 3.1 min.", "Together these used 8.9 vCPU-hours."]}}